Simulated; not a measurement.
{"formula": "Bi2FeF8", "space_group": "C2/m", "property": "relaxed structure and formation energy", "method": {"name": "r²SCAN+U+rVV10 (U = 2.5 eV on Fe)", "program": "dft", "known_error": "On oxides and halides with a U in our tests, it missed measured formation enthalpies by 0.03 eV per atom and volumes by 2% on average; but in 131 F-rich crystals, r²SCAN+rVV10, mostly without a U, made every volume smaller than the measured one, by 6% on average. Its competing phases and elements may have used any of our builds. Put on one zero, their energies agreed within 0.13 meV per atom in nine of ten, but about one magnetic run in fifty ended in another state."}, "notes": ["A learned potential took the relaxation's first steps, and DFT finished it. No distortion of lower symmetry was looked for, except any that an order of spins or orbitals brings, so the crystal may be unstable against one.", "The values with spin–orbit coupling rest on a further run, with no atom moved and the spins started along c. All the others leave it out. In our tests on four compounds of Pb, formation energies lay 0.12 eV per atom below measured enthalpies on average without the coupling, and 0.03 below with it.", "The hull is built from a list of measured and predicted phases of these elements, in the same method. Most of those were relaxed by a learned potential and then loosely by DFT, which in a few left the potential's cell as it was.", "The energies of the metals with a U, and of O₂, F₂ and Cl₂, each have a shift that is fitted to measured formation enthalpies.", "In our tests on fluorides of Cr and Co, the method favoured the metal's higher valence by about 0.2 eV per metal atom, which bears on the energy above the hull.", "A label such as F1 counts that element's sites, in the structure's order.", "The formation energy is relative to rhombohedral Bi, Fe's fitted energy and F₂'s fitted energy.", "Its gap is called direct or indirect in the zone of the magnetic cell, which is twice as large as the crystal's primitive cell and folds its bands.", "In our tests on five chlorides and bromides, the gap in r²SCAN with a U was up to 1.5 eV too narrow. We have tested no fluoride, whose gap may be several eV too narrow.", "With spin–orbit coupling a gap in r²SCAN+U+rVV10 is usually too narrow, so it needn't be nearer the real one than the gap without.", "r²SCAN+U+rVV10 can choose the wrong magnetic order, or give one to a crystal that really has none."], "caution": "Some of these results are doubtful; see the notes after them.", "structure": {"cell": {"a": 13.512, "b": 3.991, "c": 5.222, "beta": 111.87}, "sites": [["Bi", "4i", 0.3396, 0, 0.3418], ["Fe", "2a", 0, 0, 0], ["F", "4i", 0.0932, 0, 0.4172], ["F", "4i", 0.1501, 0, 0.947], ["F", "4i", 0.2883, 0, 0.7027], ["F", "4i", 0.4911, 0, 0.2335]], "relaxed_in": "r²SCAN+U+rVV10 (U = 2.5 eV on Fe)", "before_relaxation": {"source": "a calculated one from the Alexandria database", "space_group": "C2/m", "cell": {"a": 15.406, "b": 3.61, "c": 5.905, "beta": 92.07}, "sites": [["Bi", "4i", 0.3429, 0, 0.3291], ["Fe", "2a", 0, 0, 0], ["F", "4i", 0.1017, 0, 0.4827], ["F", "4i", 0.1306, 0, 0.9534], ["F", "4i", 0.2691, 0, 0.6711], ["F", "4i", 0.4851, 0, 0.2133]]}}, "values": {"formation_energy_eV_per_atom": -2.569, "energy_above_hull_meV_per_atom": 50, "band_gap_eV": 2.89, "gap_is_direct": true, "least_direct_gap_eV": 2.89, "density_g_per_cm3": 7.95, "volume_Å3_per_atom": 11.88, "magnetic_order": "antiferromagnetic", "kind_of_order_is_decided_in_this_method": true, "net_moment_μB_per_formula_unit": 0.0, "formation_energy_with_spin_orbit_eV_per_atom": -2.458, "band_gap_with_spin_orbit_eV": 2.24, "dimensions_of_bonding": 3, "is_polar": false, "nearest_neighbours_Å": {"Fe–F": 2.07, "Bi–F": 2.24}, "neighbours": {"Bi": "10 F at 2.24 to 2.62 Å [1 more F at 3.15 Å]", "Fe": "8 F (2 at 2.07, 2 at 2.15 and 4 at 2.36 Å) [distorted FeF₈ cube]", "F1": "1 Fe at 2.07 Å and 2 Bi at 2.35 Å", "F2": "1 Fe at 2.15 Å and 3 Bi (2 at 2.54 and 1 at 2.62 Å)", "F3": "3 Bi (1 at 2.24 and 2 at 2.59 Å)", "F4": "2 Bi at 2.32 and 2.52 Å and 2 Fe at 2.36 Å"}, "shortest_distances_of_other_pairs_Å": {"Bi–Fe": 3.84, "Bi–Bi": 3.94, "Fe–Fe": 3.99}, "lowest_mixture_of_other_formulas": [{"formula": "BiF3", "space_group": "Pnma", "share_of_atoms": 0.727, "formation_energy_eV_per_atom": -2.649, "structure_is_from": "the Materials Project"}, {"formula": "FeF2", "space_group": "P4_2/mnm", "share_of_atoms": 0.273, "formation_energy_eV_per_atom": -2.537, "structure_is_from": "the Materials Project"}], "energy_above_that_mixture_meV_per_atom": 50}, "notes_on_the_results": {"notes": ["The crystal's relaxation moved far from the starting structure.", "Through its 10 F, Bi shares faces with 2 Bi, edges with 5 Bi and 4 Fe, and a corner with 1 Fe. Through its 8 F, Fe shares edges with 8 Bi and 2 Fe, and corners with 2 Bi.", "The crystal's strongest bonds, judged by their lengths, formed layers before its relaxation, and now form a three-dimensional network. A bond that joins them, Fe–F, has shortened from 3.20 to 2.07 Å.", "Another structure of this formula, one built by analogy with a form of FeSb₂F₈, in space group C2/m too but with its atoms arranged differently, lies 12 meV per atom below the crystal. That structure has a formation energy of −2.580 eV per atom and 14.3 Å³ per atom, and is listed with 11 atoms in its primitive cell. On its own mesh of k-points, that structure's gap is 2.5 eV in r²SCAN+U+rVV10 (a full calculation may find another magnetic order, and a gap that differs by about 1 eV).", "Against the structure on which the magnetic orders were first compared, the lowest one's relaxation strains the crystal by up to 2.6% and shifts atoms by up to 0.08 Å.", "Occupations of the d shells' natural orbitals, out of 1 for each spin, with U = 2.5 eV on Fe: Fe, majority 1.00 × 4, 0.99 and minority 1.00, 0.08, 0.04 × 2, 0.02.", "The electrons with a U may settle in several states, and this is the lowest that a search found in this cell."]}, "run_times": {"relaxation_and_ground_state": ["The learned potential PET-OMat, first guess at the structure, which DFT may not use (11 atoms): 14 s on 4 vCPUs (AMD EPYC).", "r²SCAN+U+rVV10 single point, 4 runs (11 atoms): from 7 s (72 k-points, light settings) to 19 s (60 k-points, spin-polarised) on 4 vCPUs, summing to 50 s.", "r²SCAN+U+rVV10 single point, 10 runs (spin-polarised, light settings): from 7 s (11 atoms, 162 k-points) to 29 s (11 atoms, 192 k-points) on 16 vCPUs, summing to 2.2 min.", "r²SCAN+U+rVV10 search for the lowest filling of the orbitals, 2 runs (spin-polarised, light settings): 75 s (11 atoms, 25 k-points) and 3.8 min (22 atoms, 12 k-points) on 4 vCPUs (Intel Xeon).", "r²SCAN+U+rVV10 relaxation, 3 runs (11 atoms, spin-polarised): from 22 s (72 k-points, 2 steps) to 2.9 min (60 k-points, 20 steps) on 16 vCPUs, summing to 4.3 min.", "r²SCAN+U+rVV10 single point, 2 runs (11 atoms, spin-polarised, light settings): 57 s (80 k-points) and 60 s (72 k-points) on 4 vCPUs (Intel Xeon).", "r²SCAN+U+rVV10 single point, 3 runs (22 atoms, spin-polarised, light settings): from 29 s (36 k-points) to 84 s (40 k-points) on 16 vCPUs, summing to 2.7 min.", "r²SCAN+U+rVV10 relaxation, 2 runs (22 atoms, spin-polarised): 34 s (168 k-points, 2 steps) and 35 s (48 k-points, 10 steps) on 16 vCPUs (AMD EPYC).", "r²SCAN+U+rVV10 single point with band energies, 4 runs (22 atoms, spin-polarised): from 6 s (3×3×3 k-mesh, bands at 15 k-points) to 61 s (168 k-points, bands at 156 k-points) on 16 vCPUs, summing to 2.0 min.", "r²SCAN+U+rVV10+SOC single point with band energies, 2 runs (22 atoms, 3×3×3 k-mesh): 23 s (with a search for the band edges over many further k-points) and 38 s (bands at 15 k-points) on 16 vCPUs (AMD EPYC).", "Together these used 4.1 vCPU-hours."]}}